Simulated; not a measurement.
{"formula": "MnHf(AsO4)2", "space_group": "I-4m2", "property": "lattice thermal conductivity", "of": {"temperature_K": 300}, "method": {"name": "the phonons' Boltzmann equation with three-phonon, four-phonon and isotope scattering but none by spins, and wave-like tunnelling between branches, on forces from r²SCAN+U", "program": "The DFT code, phono3py 4.13 and FourPhonon 1.3, with our own scripts for the force constants", "known_error": "In our test of r²SCAN near 300 K on 44 crystals that are bonded in three dimensions, it lay typically 13% above single crystals' measured values and 50% above polycrystals', and one in ten was off by a factor of 2. None of those was a metal or a magnet, or held hydrogen."}, "notes": ["The crystal is taken as perfectly ordered, and any mixing of its elements on one kind of site, as in a solid solution, would usually lower the conductivity, and greatly if their masses differ widely.", "The conductivity is a mean over directions, for the perfect lattice as it is at 0 K, whether or not that survives to this temperature.", "The force constants were fitted to the forces in 58 randomly displaced supercells, with Born charges found by perturbation theory with PBEsol+U, on the crystal as relaxed in that, with a U of 3.9 eV on Mn.", "The strongest bonds set the cubic forces' share, which says little of a loosely held atom.", "The carriers' medians are weighted by the heat that each mode carries, and that of the free path needn't be the product of the other two. These medians follow whichever modes still carry the heat, so more scattering can raise them.", "Branches are counted from the lowest at each wavevector.", "The phonons' mesh has 686 wavevectors, and a listed mode's share of the heat is that of all its equivalent wavevectors together. The modes nearest Γ also stand for the longer waves that the mesh misses, so their shares, and those of the lowest frequencies, depend on the mesh.", "Tunnelling between branches is in the conductivity, and is left out of the shares of the heat and of the medians.", "An element's sites are numbered in the order in which the structure lists them.", "The heat capacity and the diffusivity too are the vibrations' alone.", "Wavevectors q are in the reciprocal axes of the conventional cell.", "The values leave out spin–orbit coupling.", "The remaining notes are on the crystal's structure and ground state.", "In our tests on oxides of divalent Mn or Ni, the gap in r²SCAN with a U was mostly too narrow, by up to 1.8 eV.", "r²SCAN+U can choose the wrong magnetic order, or give one to a crystal that really has none."], "structure": {"cell": {"a": 6.764, "c": 6.135}, "sites": [["Mn", "2a", 0, 0, 0], ["Hf", "2c", 0, 0.5, 0.25], ["As", "2b", 0, 0, 0.5], ["As", "2d", 0, 0.5, 0.75], ["O", "8i", 0.192, 0, 0.6741], ["O", "8i", 0.3174, 0, 0.0615]], "relaxed_in": "r²SCAN+U (U = 1.7 eV on Mn)", "starting_structure": "a calculated one from the Alexandria database"}, "values": {"conductivity_W_per_m_K": 7.1, "conductivity_by_axis_W_per_m_K": {"a": 6.7, "b": 6.7, "c": 8.0}, "isotopically_pure_conductivity_W_per_m_K": 7.1, "conductivity_in_100_nm_grains_W_per_m_K": 5.0, "conductivity_by_axis_within_one_100_nm_grain_W_per_m_K": {"a": 4.7, "b": 4.7, "c": 5.6}, "frequency_below_which_heat_is_carried_in_100_nm_grains_cm-1": {"50%": 88, "90%": 209}, "percent_of_heat_by_the_lowest_three_branches_in_100_nm_grains": 68, "lattice_thermal_diffusivity_mm2_per_s": 2.7, "isochoric_heat_capacity_MJ_per_m3_K": 2.6, "heat_carriers": {"median_free_path_nm": 27, "median_speed_km_per_s": 3.1, "median_lifetime_ps": 8.7, "percent_of_heat_capacity_that_carries_half_the_heat": 1.2}, "frequency_below_which_heat_is_carried_cm-1": {"50%": 73, "90%": 178}, "percent_of_heat_by_frequency_cm-1": {"0 to 50": 27, "50 to 100": 42, "100 to 150": 15, "150 to 200": 8, "200 to 250": 2, "250 to 300": 2, "over 300": 3}, "percent_of_heat_by_branch": {"1": 33, "2": 23, "3": 21, "4": 2, "5": 2, "6": 5, "7 to 36": 14}, "modes_that_carry_the_most_heat": [{"branch": 1, "at": "q = (1/7, 0, 0)", "equivalent_wavevectors": 4, "frequency_cm-1": 17, "speed_km_per_s": 2.3, "lifetime_ps": 210, "percent_of_heat": 5.2}, {"branch": 3, "at": "q = (1/7, 0, 1/7)", "equivalent_wavevectors": 8, "frequency_cm-1": 73, "speed_km_per_s": 6.8, "lifetime_ps": 12, "percent_of_heat": 4.3}, {"branch": 1, "at": "q = (1/7, 0, 1/7)", "equivalent_wavevectors": 8, "frequency_cm-1": 32, "speed_km_per_s": 3.1, "lifetime_ps": 41, "percent_of_heat": 3.2}, {"branch": 2, "at": "q = (1/7, 0, 0)", "equivalent_wavevectors": 4, "frequency_cm-1": 25, "speed_km_per_s": 3.5, "lifetime_ps": 57, "percent_of_heat": 3.1}, {"branch": 3, "at": "q = (1/7, 0, 0)", "equivalent_wavevectors": 4, "frequency_cm-1": 47, "speed_km_per_s": 6.4, "lifetime_ps": 15, "percent_of_heat": 2.8}, {"branch": 3, "at": "q = (0, 0, 1/7)", "equivalent_wavevectors": 2, "frequency_cm-1": 61, "speed_km_per_s": 7.6, "lifetime_ps": 19, "percent_of_heat": 2.8}, {"branch": 3, "at": "q = (1/7, 1/7, 1/7)", "equivalent_wavevectors": 8, "frequency_cm-1": 81, "speed_km_per_s": 6.2, "lifetime_ps": 9.3, "percent_of_heat": 2.6}, {"branch": 2, "at": "q = (1/7, 0, 1/7)", "equivalent_wavevectors": 8, "frequency_cm-1": 42, "speed_km_per_s": 4.0, "lifetime_ps": 16, "percent_of_heat": 2.1}], "heat_capacity_weighted_anharmonic_linewidth_percent_of_frequency": 1.7, "cubic_forces_at_classical_thermal_displacements_percent_of_harmonic": 15, "four_phonon_percent_of_heat_carrying_phonons_scattering": 6, "tunnelling_percent_of_conductivity": 5}, "ground_state": {"method": "r²SCAN+U", "program": "dft", "energy_above_hull_meV_per_atom": 6, "magnetic_order": "antiferromagnetic"}, "notes_on_the_results": {"notes": ["The forces are those of the antiferromagnetic state that was calculated, at 0 K. Its spins then have less symmetry than the crystal, so the fit averages the force constants over their domains, and misses the harmonic forces by 0.8%. Heat that the spins carry is left out, and so is their scattering of phonons. That scattering would lower the lattice's part, above all where the spins are disordered. In our test at 300 K, MnF₂, MnO and MnTe, and NiO and Fe₂O₃ with a U, came out at 0.7 to 1.4 times their measured conductivities, but Cr₂O₃ at 3.4 times.", "The conductivity would be 6% higher without four-phonon scattering, and 1% higher in the relaxation-time approximation.", "Our own correction for the longest sound waves, which phono3py's mesh samples poorly, gives 13% of the conductivity.", "The grains' walls are taken to scatter every phonon. The conductivity in grains includes 0.35 W/(m K) of tunnelling, which was calculated again with the walls' scattering added to the modes' widths. The values by axis within one grain include tunnelling.", "Tunnelling isn't calculated again for the mean values without four-phonon scattering and with one isotope of each element, but is held at 0.34 W/(m K).", "By the fitted force constants, the lowest optical mode at Γ is 93 cm⁻¹, moving the atoms mostly perpendicular to c, with 100% of its kinetic energy on O (54% on O1 and 46% on O2); and the lowest mode of the waves that double the cell, at the zone-boundary point q = (0, 0, 1), is 75 cm⁻¹, moving the atoms mostly perpendicular to c, with 46% of its kinetic energy on Hf, 25% on As (14% on As2 and 11% on As1), 16% on O (10% on O2) and 13% on Mn. A mode can be low because its atoms are heavy, so these shares needn't show which atom is held most loosely.", "A separate calculation of its harmonic spectrum, by frozen waves, found no imaginary mode at its own wavevectors."]}, "run_times": {"this_property": ["Drawing of randomly displaced supercells: 3 s on 4 vCPUs (AMD EPYC).", "r²SCAN+U single point, 62 runs (spin-polarised): from 15 s (72 atoms, 4 k-points) to 83 s (72 atoms, 12 k-points) on 16 vCPUs (AMD EPYC), summing to 41 min.", "PBEsol+U single point (24 atoms, 32 k-points, spin-polarised): 25 s on 4 vCPUs (AMD EPYC).", "PBEsol+U single point (24 atoms, 144 k-points, spin-polarised): 20 s on 16 vCPUs (AMD EPYC).", "PBEsol+U relaxation (24 atoms, 32 k-points, spin-polarised, 6 steps): 20 s on 16 vCPUs (AMD EPYC).", "PBEsol+U single point with band energies, 2 runs (24 atoms, 144 k-points, spin-polarised): 21 s (bands at 15 k-points) and 39 s (bands at 57 k-points) on 16 vCPUs (AMD EPYC).", "PBEsol+U DFPT permittivity and Born charges with their ground state (24 atoms, 48 k-points, further k-points of its own for the field's response, spin-polarised): 1.9 min on 16 vCPUs (AMD EPYC).", "phono3py and FourPhonon, phonon Boltzmann transport with three-phonon scattering and randomly sampled four-phonon processes, after a fit of force constants to given forces (12 atoms, 686 three-phonon q-points): 3.2 min on 16 vCPUs (AMD EPYC).", "Together these used 13 vCPU-hours."]}}